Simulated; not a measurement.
{"formula": "C6H6AgClO4", "space_group": "Cmcm", "property": "band gap under pressure", "method": {"name": "r²SCAN+rVV10, from cells of slightly less and more volume with the shape and atoms relaxed, at 0 K", "program": "dft", "known_error": "In our tests of r²SCAN on nine mostly stiff crystals without moments, the gap's dE/d ln V was on average 1.0 eV from the measured one and its dE/dP 7 meV per GPa, though a soft crystal's error per GPa can be many times that."}, "notes": ["The remaining notes are on the crystal's structure and ground state.", "r²SCAN+rVV10 puts Cu's and Ag's filled d levels too high, so such a compound's gap is typically 0.6 to 1.1 eV too narrow, and can close."], "caution": "Some of these results are doubtful; see the notes after them.", "values": {"gap_slope_with_pressure_meV_per_GPa": -50.1, "gap_slope_with_log_volume_eV": 1.12, "least_direct_gap_slope_with_log_volume_eV": 0.4, "hydrostatic_bulk_modulus_GPa": 22.3}, "structure": {"cell": {"a": 7.779, "b": 7.714, "c": 11.773}, "sites": [["Ag", "4c", 0, 0.0291, 0.25], ["H", "8e", 0.319, 0, 0], ["H", "16h", 0.1602, 0.2139, 0.6164], ["C", "8e", 0.1798, 0, 0], ["C", "16h", 0.0904, 0.1169, 0.5682], ["O", "8f", 0, 0.3329, 0.15], ["O", "8g", 0.1515, 0.5533, 0.25], ["Cl", "4c", 0, 0.4439, 0.25]], "relaxed_in": "r²SCAN+rVV10", "starting_structure": "a measured one from the Crystallography Open Database"}, "ground_state": {"method": "r²SCAN+rVV10", "program": "dft", "energy_above_hull_meV_per_atom": 669, "band_gap_eV": 3.46, "magnetic_order": "none"}, "notes_on_the_results": {"notes": ["With 2% less and more volume (steps of 0.02 in ln V), and the shape and atoms relaxed, the pressure changes by +0.48 and −0.41 GPa, which is a bulk modulus of 22.3 GPa. Each 1% of volume changes a by 0.55%, b by 0.44% and c by 0.01%.", "The r²SCAN+rVV10 gap changes by −24 meV when squeezed and by +20 meV when stretched, so dE/d ln V is 1.12 eV and dE/dP is −50.1 meV per GPa.", "The least direct gap changes by −8 meV when squeezed and by +8 meV when stretched, so its dE/d ln V is 0.40 eV and its dE/dP is −18.0 meV per GPa.", "A slope of under 1 eV in the volume is within the method's error, so even its sign is unsure."]}, "run_times": {"this_property": ["r²SCAN+rVV10 relaxation in a fixed cell, 6 runs (36 atoms, 100 k-points): from 13 s (1 step) to 30 s (7 steps) on 16 vCPUs (AMD EPYC), summing to 2.2 min.", "r²SCAN+rVV10 single point with band energies, 3 runs (36 atoms): from 9 s to 10 s (both of those: 36 k-points, bands at 21 k-points) on 16 vCPUs (AMD EPYC), summing to 28 s.", "Together these used 42 vCPU-minutes."]}}